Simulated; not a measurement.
{"fragment": "Mo(CH3C(CH2)(CH3)N)", "formula": "MoC4H8N", "face": "Mo(111)", "about": "Part of a network of reactions for the thermal atomic layer deposition of Mo on itself. The slab was cut from the crystal at rev-vdW-DF2's lattice (a = 3.149 Å), and is 9.7 Å thick, with its lowest 50% of atoms held. In rev-vdW-DF2 its surface energy is 8% above that of the lowest face that was tried, (110). In rev-vdW-DF2's tests of this slab with Cl, CO and an adatom, a finer k-mesh than the energies' moved an energy of adsorption by up to 0.03 eV (1.5%), a wider cell (where the site was the same) by 0.010 eV (0.6%), and more held layers by 0.06 eV (3.7%), where the percentages are of those energies' mean size.", "method": "Plane-wave PAW DFT. rev-vdW-DF2 made the structures and vibrations, from starts that learned potentials proposed, and r²SCAN+rVV10, optB88-vdW and RPBE are single points on those structures. optB88-vdW is close kin to rev-vdW-DF2, so their agreement shows little, and RPBE has no dispersion, so it binds large fragments too weakly. A star marks what is adsorbed. Each fragment is alone in its cell on a clean face, where a film that grows is crowded and rough. Energies are electronic, with no zero-point energy unless they say so. The slab is Mo84, with its lowest 42 atoms held, in a cell of 1.20 nm² by 27.5 Å, with a dipole correction. Its k-mesh is 2×2 shifted for structures and 3×3 shifted for energies, which are extrapolated from a Gaussian smearing of 0.2 eV. Each energy had a search for lower electronic states. rev-vdW-DF2's also tested for a magnet, and the other methods have spin only where it found one. Free molecules and solids were relaxed in rev-vdW-DF2 too, in cells and meshes of their own, and each method has one cutoff for them and the slab. Atoms count as bonded within 1.22 times the sum of their covalent radii plus 0.1 Å, and hollows of different stacking aren't told apart. Wavenumbers are with the slab held still, so by the reduced mass the stretch of a bond to one of its atoms is too low, by up to about half where that atom is much the lighter.", "search": "The learned potential PET-MAD relaxed 112 starts, which were made by docking it at random sites. It then tried 96 changes to the lowest. Another learned potential relaxed 144 more starts. DFT relaxed 5 of the proposed structures.", "known_errors": ["Against 9 binding energies of H, O and small molecules on Ru, Rh and Ir, derived from measurements, the mean absolute error was 0.33 eV (29% of the mean size) in rev-vdW-DF2, 0.49 (43%) in r²SCAN+rVV10, 0.33 (29%) in optB88-vdW and 0.29 (25%) in RPBE. In rev-vdW-DF2, all of them were too strong. RPBE's error is mostly that of NH₃ and two alkanes, which it binds too weakly or not at all. In rev-vdW-DF2, 7 differences between them of over 0.2 eV (0.61 on average) were 25% off, and 100% had the right sign. So rev-vdW-DF2 missed our pass mark (0.2 eV and 25%, with differences under 50% off and 85% right in sign). Trends between faces are barely tested. No measured case had a halogen, a precursor or a large ligand, or was on Mo or a compound.", "In all 26 whole reactions that were checked against tabulated enthalpies (of metal halides, carbonyls and RuO₄), all four methods put the way from the gaseous precursor to the film too far uphill, by a mean 1.6 to 1.9 eV a molecule (47% to 57% of the mean size). Their spread doesn't show this error, and how it's shared among the steps is unknown.", "A random 75 early fragments were searched again, about three times as hard and from another seed. In rev-vdW-DF2 that found a state over 0.1 eV lower (3% of a mean formation energy) in 6 of them, by at most 0.8 eV. The larger ones among them had had about 50 to 65 starts on PET-MAD, where later ones have 112."], "first_starts_that_became_something_else_on_PET-MAD": {"Mo(cyclo[C(CH3)2CH2N])*": 7}, "formation_energy_eV": {"reaction": "Mo(solid) + 4 CH4(g) + NH3(g) → Mo(CH3C(CH2)(CH3)N)* + 5.5 H2(g)", "rev-vdW-DF2": 1.82, "r²SCAN+rVV10": 2.02, "optB88-vdW": 1.81, "RPBE": 3.67, "range": "1.86 eV, 80% of their mean size (0.21 eV without RPBE)", "signs": "agree"}, "in_rev-vdW-DF2": {"bonded": "Mo to 7 Mo; C to 1 Mo; N to 2 Mo", "bonds_to_the_slab_Å": {"Mo1–Mo(s)": [2.44, 2.59, 2.76, 2.83, 2.94, 2.99, 3.13], "C2–Mo(s)": [2.42], "N14–Mo(s)": [2.06, 2.11]}, "own_bonds_Å": {"Mo1–C2": 2.31, "C2–C5": 1.56, "C5–C6": 1.53, "C5–C10": 1.53, "Mo1–N14": 2.1, "C5–N14": 1.49}, "bader_charge_e": -0.9, "bader_charges_e": {"Mo1": 0.43, "C2": -0.41, "C5": 0.35, "C6": 0.02, "C10": -0.02, "N14": -1.2}, "work_function_eV": {"clean": 4.27, "with_it": 3.87}, "d_band_centre_of_the_bonded_atoms_when_clean_eV": -0.17, "largest_move_of_a_slab_atom_Å": 0.2, "wavenumbers_cm-1": "70 112 126 138 159 198 216 250 259 305 366 391 411 485 518 528 593 758 863 887 937 971 982 1043 1114 1161 1201 1290 1344 1356 1405 1425 1434 1456 2677 2758 2911 2919 2976 2986 2988 3011", "poses_and_their_eV_above_it_on_the_structures_mesh": [["Mo to 7 Mo; C to 1 Mo; N to 2 Mo", 0.0], ["Mo to 7 Mo; C to 1 Mo; N to 2 Mo", 0.13], ["Mo to 7 Mo; C to 1 Mo; N to 2 Mo", 0.14], ["Mo to 7 Mo; C to 2 Mo; N to 2 Mo", 0.22], ["Mo to 7 Mo; C to 1 Mo (×2); N to 2 Mo", 0.41]], "structure_Å": "Mo1 0.00 0.00 0.87; C2 1.56 -0.90 2.32; H3 2.59 -1.31 2.13; H4 1.66 -0.25 3.19; C5 0.58 -2.09 2.50; C6 -0.37 -1.87 3.69; H7 -1.14 -2.65 3.72; H8 -0.88 -0.90 3.60; H9 0.19 -1.88 4.64; C10 1.28 -3.45 2.63; H11 0.55 -4.28 2.53; H12 2.08 -3.52 1.86; H13 1.79 -3.56 3.60; N14 -0.20 -2.05 1.24; Mo(s) -0.13 0.03 -1.57; Mo(s) 1.57 2.00 -0.70; Mo(s) -2.68 0.52 -0.67; Mo(s) 0.69 -2.43 -0.63; Mo(s) -1.91 -1.94 0.10; Mo(s) -0.96 2.46 0.08; Mo(s) 2.47 -0.34 0.15"}, "run_times": ["a search for a fragment's poses with the learned potential PET-MAD (98 atoms): 741 s on 16 vCPUs (AMD EPYC).", "relaxations with a learned potential, and not DFT (98 atoms): 27 s on one shared H100.", "rev-vdW-DF2 relaxation of a slab, 6 runs (84 to 98 atoms): 71 to 513 s each on 16 vCPUs (AMD EPYC, Intel Xeon).", "rev-vdW-DF2 single point on a slab, with a search for lower electronic states, 3 runs (84 to 98 atoms): 73 to 595 s each on 16 vCPUs (AMD EPYC, Intel Xeon).", "r²SCAN+rVV10 single point on a slab, with a search for lower electronic states, 2 runs (84 to 98 atoms): 218 to 220 s each on 16 vCPUs (AMD EPYC).", "optB88-vdW single point on a slab, with a search for lower electronic states, 2 runs (84 to 98 atoms): 70 to 225 s each on 16 vCPUs (AMD EPYC, Intel Xeon).", "RPBE single point on a slab, with a search for lower electronic states, 2 runs (84 to 98 atoms): 80 to 81 s each on 16 vCPUs (AMD EPYC).", "rev-vdW-DF2 force constants of an adsorbate by finite differences in the DFT code, 3 runs (98 atoms): 678 to 851 s each on 16 vCPUs (AMD EPYC, Intel Xeon)."]}